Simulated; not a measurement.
{"material": "amorphous Nb₀.₇Zr₀.₃O₂.₃₅ on GaN", "family": "amorphous insulators on GaN and silicon carbide", "design": {"channel": "GaN", "host": "Nb", "guest": "Zr", "share": 0.3, "nitrogen": 0}, "what": "one cell of amorphous Nb₀.₇Zr₀.₃O₂.₃₅", "formula": "Nb20Zr9O68", "method": "Quenched from the melt with the learned potential PET-MAD, which also gave the vibrations, and relaxed with its cell in r²SCAN (our DFT code). The gap with vibrations is from one snapshot, so its difference from the gap at rest is noisy. A gap is at Γ. It passes over one filled level for every 20 anions, and up to as many empty ones that are spread over fewer than ten atoms. The number of empty levels that are passed over is 1 in r²SCAN, 1 in HSE06, and in dielectric-dependent PBE0 1 at rest and 0 in the snapshot. So those four gaps may not all end on the same level. With no empty level passed over in each, and the same filled ones, the gaps would be 3.63, 4.67, 5.32 and 4.78 eV. Our DFT code is version 0.2.0, and VASP is version 6.6.1, in our patched build r10. PET-MAD gives forces in two ways, as the gradient of its energy and by a quicker direct prediction, which needn't agree with it. This cell was quenched with the gradient, and the glasses in the method's own check against measurements with the direct forces. The optical permittivity is from r²SCAN in VASP.", "check_against_measurements": {"summary": "Barriers for holes were compared with 18 photoemission values from three groups, mostly of simple oxides on GaN. A change of insulator within one group's values was 0.63 eV off, against 1.03 eV for predicting no change, but among the metal oxides alone it was hardly better than predicting no change. Barriers for electrons failed the same check (1.6 eV off, no better than no change), and oxynitrides, the interface's own dipole and the other properties are unchecked.", "properties": {"barrier for holes": {"bar": "missed, with an error in a change of 0.63 eV, where 0.5 was allowed and predicting no change gives 1.03", "least_change_taken_as_resolved": "0.65 eV"}}, "failed": {"barrier for electrons": "an error in a change of 1.63 eV, against a bar of 0.50 and 1.60 for predicting no change"}}, "known_limit": "Against 12 measured cases on GaN and SiC, ten of this method's conduction edges were within about 0.8 eV, as often high as low. MgO's was about 3 eV too low, and that of an oxide of Al and Ti 1.5 eV too high. So a change in the barrier for electrons between insulators was no better than predicting none.", "caveats": ["By our own rule, a cell is partly crystallised if its cations' strongest Bragg peak is over half a perfect crystal's. Glassy ones have 0.15 to 0.4 of it, and some lie between.", "The hybrid's gaps of these glasses can miss those of real films by about 2 eV either way. Silica's is 9.9 eV against a measured 8.9 (Afanas'ev and Stesmans, 2000), and MgO's barriers on GaN are 2.3 eV for holes and 0.1 for electrons, against a measured 1.2 and 2.8 (Supardan and colleagues, 2019)."], "quench_ps": 14.4, "partly_crystallised": false, "density_g_cm3": 4.181, "optical_permittivity_zz": 4.219, "gap_ev": {"r2scan": 3.668, "hse06": 4.709, "dielectric_dependent_pbe0": 5.355, "dielectric_dependent_pbe0_with_vibrations": 4.78}, "cations": {"Nb": {"anions_around": 5.3, "median_bond_angstrom": 1.919}, "Zr": {"anions_around": 5.889, "median_bond_angstrom": 2.081}}, "largest_force_left_ev_angstrom": 0.052, "structure_from_learned_potential": {"lattice_angstrom": [[11.476, 0.0, 0.0], [0.0, 11.476, 0.0], [0.0, 0.0, 11.476]], "sites_fractional": [["O", 0.7551, 0.813, 0.105], ["O", 0.8253, 0.195, 0.9688], ["O", 0.7552, 0.5773, 0.1778], ["O", 0.6838, 0.5959, 0.9583], ["Nb", 0.564, 0.3205, 0.7764], ["O", 0.7377, 0.8736, 0.5337], ["O", 0.0601, 0.9249, 0.935], ["Nb", 0.2306, 0.3243, 0.3585], ["Nb", 0.0678, 0.7568, 0.6427], ["O", 0.776, 0.4022, 0.7069], ["O", 0.299, 0.7616, 0.121], ["Nb", 0.7967, 0.255, 0.6078], ["O", 0.2141, 0.7133, 0.5587], ["O", 0.6558, 0.3185, 0.1491], ["O", 0.5586, 0.4887, 0.7797], ["Nb", 0.751, 0.7688, 0.6585], ["O", 0.1934, 0.3647, 0.2095], ["O", 0.3909, 0.476, 0.1492], ["Nb", 0.7809, 0.9572, 0.1884], ["O", 0.7242, 0.2702, 0.466], ["O", 0.2017, 0.2196, 0.6313], ["O", 0.1459, 0.8947, 0.7004], ["Zr", 0.7665, 0.424, 0.2467], ["O", 0.9143, 0.8312, 0.658], ["Zr", 0.8899, 0.9641, 0.509], ["Nb", 0.3325, 0.1073, 0.6355], ["O", 0.8097, 0.6383, 0.7641], ["O", 0.9532, 0.3205, 0.5867], ["Nb", 0.3934, 0.8713, 0.0531], ["O", 0.0724, 0.1607, 0.0554], ["O", 0.2567, 0.9962, 0.0208], ["O", 0.2831, 0.5088, 0.9282], ["O", 0.0446, 0.8754, 0.4858], ["Nb", 0.1544, 0.7056, 0.1942], ["Nb", 0.0829, 0.0058, 0.092], ["Zr", 0.9683, 0.2949, 0.0071], ["O", 0.8929, 0.3507, 0.1529], ["O", 0.4374, 0.6083, 0.4682], ["Nb", 0.1406, 0.0004, 0.4094], ["O", 0.5441, 0.1205, 0.3642], ["O", 0.0834, 0.6848, 0.7856], ["Zr", 0.4837, 0.8477, 0.7974], ["Zr", 0.112, 0.5424, 0.8966], ["Nb", 0.194, 0.9296, 0.8511], ["Zr", 0.4592, 0.5368, 0.2985], ["O", 0.1239, 0.4501, 0.7431], ["O", 0.8463, 0.9728, 0.3352], ["O", 0.0133, 0.2432, 0.8229], ["O", 0.0523, 0.6239, 0.3128], ["O", 0.437, 0.8601, 0.4364], ["O", 0.6001, 0.4346, 0.344], ["O", 0.5525, 0.1948, 0.9242], ["O", 0.6574, 0.2122, 0.6984], ["O", 0.4661, 0.9829, 0.9363], ["O", 0.2229, 0.1711, 0.3758], ["Zr", 0.5439, 0.2904, 0.4467], ["Nb", 0.3161, 0.7402, 0.4359], ["O", 0.8692, 0.465, 0.3888], ["O", 0.2484, 0.0819, 0.8082], ["Zr", 0.5248, 0.5715, 0.624], ["O", 0.425, 0.9812, 0.7018], ["O", 0.2161, 0.8336, 0.3464], ["O", 0.0175, 0.0884, 0.452], ["O", 0.9156, 0.9979, 0.1083], ["O", 0.6575, 0.8395, 0.7675], ["O", 0.5211, 0.7793, 0.0024], ["O", 0.3874, 0.3683, 0.3759], ["O", 0.3141, 0.8209, 0.8855], ["O", 0.2912, 0.6299, 0.3099], ["O", 0.4123, 0.2415, 0.7709], ["O", 0.0692, 0.8283, 0.1522], ["O", 0.9198, 0.4689, 0.9106], ["O", 0.1227, 0.6097, 0.0695], ["O", 0.9881, 0.6254, 0.559], ["O", 0.5316, 0.3834, 0.5954], ["O", 0.4282, 0.9606, 0.1906], ["Nb", 0.6799, 0.2178, 0.0278], ["Nb", 0.0769, 0.3051, 0.6945], ["O", 0.4308, 0.1826, 0.542], ["O", 0.4526, 0.708, 0.7037], ["O", 0.1298, 0.4177, 0.4546], ["Nb", 0.5112, 0.9668, 0.3317], ["O", 0.6714, 0.6463, 0.5818], ["Nb", 0.6574, 0.6816, 0.0912], ["Nb", 0.7745, 0.5002, 0.8412], ["O", 0.1349, 0.021, 0.2442], ["Nb", 0.0074, 0.5285, 0.4323], ["O", 0.6781, 0.3603, 0.9067], ["O", 0.6413, 0.8948, 0.2877], ["O", 0.3396, 0.2621, 0.0273], ["O", 0.6842, 0.0753, 0.1257], ["Nb", 0.278, 0.4069, 0.0569], ["O", 0.2609, 0.0072, 0.5253], ["O", 0.8475, 0.1018, 0.6131], ["O", 0.1156, 0.3906, 0.9961], ["Zr", 0.3824, 0.1353, 0.9176], ["O", 0.5423, 0.6589, 0.2081]]}, "structure_after_r2scan": {"lattice_angstrom": [[11.859, 0.08, 0.026], [0.08, 11.112, 0.151], [0.026, 0.151, 11.356]], "sites_fractional": [["O", 0.7361, 0.8194, 0.0985], ["O", 0.8233, 0.1955, 0.9584], ["O", 0.7434, 0.5751, 0.1677], ["O", 0.6842, 0.6032, 0.9419], ["Nb", 0.5566, 0.3232, 0.7727], ["O", 0.7412, 0.9008, 0.5406], ["O", 0.0691, 0.9057, 0.9408], ["Nb", 0.2383, 0.3202, 0.3661], ["Nb", 0.0627, 0.7609, 0.6404], ["O", 0.7715, 0.4255, 0.6976], ["O", 0.3004, 0.7493, 0.1291], ["Nb", 0.7934, 0.2727, 0.6037], ["O", 0.2129, 0.7148, 0.5696], ["O", 0.6532, 0.3239, 0.1425], ["O", 0.5245, 0.487, 0.782], ["Nb", 0.7497, 0.7851, 0.6618], ["O", 0.1936, 0.3693, 0.2201], ["O", 0.3829, 0.4821, 0.146], ["Nb", 0.7757, 0.9591, 0.1937], ["O", 0.7241, 0.2789, 0.4591], ["O", 0.202, 0.2167, 0.627], ["O", 0.1361, 0.9027, 0.7022], ["Zr", 0.7632, 0.4207, 0.2461], ["O", 0.9139, 0.8415, 0.654], ["Zr", 0.8976, 0.9778, 0.508], ["Nb", 0.3337, 0.1053, 0.6354], ["O", 0.8235, 0.6537, 0.7643], ["O", 0.9473, 0.3519, 0.5753], ["Nb", 0.3853, 0.8659, 0.0597], ["O", 0.0619, 0.1442, 0.044], ["O", 0.2573, 0.9824, 0.0283], ["O", 0.2764, 0.5032, 0.9191], ["O", 0.0453, 0.874, 0.481], ["Nb", 0.162, 0.6806, 0.2066], ["Nb", 0.0712, 0.9866, 0.0952], ["Zr", 0.9642, 0.2886, 0.0016], ["O", 0.8847, 0.3447, 0.1459], ["O", 0.4437, 0.6112, 0.4671], ["Nb", 0.1468, 0.0017, 0.412], ["O", 0.5509, 0.1191, 0.3636], ["O", 0.0784, 0.6876, 0.7883], ["Zr", 0.4859, 0.8422, 0.8056], ["Zr", 0.1121, 0.534, 0.8896], ["Nb", 0.1966, 0.9233, 0.8509], ["Zr", 0.4563, 0.5402, 0.2932], ["O", 0.1261, 0.4485, 0.7345], ["O", 0.8457, 0.9918, 0.337], ["O", 0.0097, 0.2453, 0.8051], ["O", 0.065, 0.5974, 0.3269], ["O", 0.442, 0.8606, 0.4442], ["O", 0.5958, 0.4363, 0.3365], ["O", 0.5478, 0.2024, 0.9277], ["O", 0.6656, 0.2214, 0.6981], ["O", 0.462, 0.9823, 0.9416], ["O", 0.2394, 0.1594, 0.3672], ["Zr", 0.5447, 0.2889, 0.4427], ["Nb", 0.3185, 0.7421, 0.4509], ["O", 0.8664, 0.4723, 0.3811], ["O", 0.2524, 0.0809, 0.812], ["Zr", 0.5292, 0.5779, 0.6212], ["O", 0.4275, 0.9831, 0.7068], ["O", 0.2271, 0.8361, 0.3532], ["O", 0.032, 0.0981, 0.4643], ["O", 0.9129, 0.9738, 0.1108], ["O", 0.6554, 0.8466, 0.7747], ["O", 0.5112, 0.7696, 0.9894], ["O", 0.3901, 0.3693, 0.3761], ["O", 0.3147, 0.814, 0.8819], ["O", 0.2918, 0.6247, 0.3259], ["O", 0.4125, 0.2395, 0.7667], ["O", 0.0755, 0.807, 0.164], ["O", 0.9253, 0.4678, 0.9067], ["O", 0.142, 0.5835, 0.0802], ["O", 0.9896, 0.6234, 0.5614], ["O", 0.5401, 0.3856, 0.5929], ["O", 0.44, 0.9485, 0.1936], ["Nb", 0.6813, 0.2304, 0.0164], ["Nb", 0.0752, 0.3069, 0.6759], ["O", 0.4277, 0.1848, 0.5379], ["O", 0.4507, 0.7151, 0.694], ["O", 0.1327, 0.3983, 0.4686], ["Nb", 0.52, 0.9603, 0.3357], ["O", 0.6738, 0.6596, 0.5892], ["Nb", 0.6476, 0.6856, 0.0797], ["Nb", 0.7858, 0.5108, 0.8388], ["O", 0.1193, 0.0183, 0.2476], ["Nb", 0.0009, 0.5071, 0.4486], ["O", 0.6785, 0.3682, 0.8955], ["O", 0.6516, 0.8873, 0.3004], ["O", 0.3321, 0.2591, 0.0362], ["O", 0.6908, 0.082, 0.1272], ["Nb", 0.2698, 0.4103, 0.0602], ["O", 0.2636, 0.9983, 0.5314], ["O", 0.8594, 0.1223, 0.6118], ["O", 0.1142, 0.3773, 0.9937], ["Zr", 0.3812, 0.138, 0.9203], ["O", 0.5377, 0.6676, 0.2023]]}, "run_times": ["r²SCAN and HSE06 on the channel's crystal in our DFT code (4 atoms): 11 s on 16 vCPUs (Intel Xeon).", "melt and quench of the insulator on the channel with PET-MAD, 10 runs (281 atoms): 799 to 6,387 s each on 16 vCPUs (AMD EPYC, Intel Xeon).", "r²SCAN relaxation of the stack in our DFT code, 10 runs (371 atoms): 450 to 1,411 s each on 16 vCPUs (AMD EPYC, Intel Xeon).", "melt, quench and vibrations of the glass with PET-MAD, on its energy's gradient, 6 runs (97 atoms): 2,373 to 2,907 s each on 4 vCPUs (AMD EPYC, Intel Xeon).", "r²SCAN relaxation of the glass in our DFT code, 6 runs (97 atoms): 133 to 528 s each on 16 vCPUs (AMD EPYC, Intel Xeon).", "levels of the glass in our DFT code, once with HSE06 and twice with dielectric-dependent PBE0, 6 runs (97 atoms): 214 to 276 s each on 16 vCPUs (AMD EPYC)."]}